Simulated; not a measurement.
{"formula": "CaInBr3", "space_group": "Cmcm", "property": "spin–orbit splittings at the band edges", "method": {"name": "r²SCAN with spin–orbit coupling", "program": "dft", "known_error": "In our tests on 11 semiconductors with no atom heavier than tellurium, r²SCAN's split-off energies were typically 5% under the measured ones (in Carrier and Wei, arXiv:cond-mat/0403409), while its gaps are usually too narrow, and its spin splittings have had only one test against measurement (Sakano et al., arXiv:1205.3005)."}, "notes": ["The bands, and so the gap, were made self-consistent with spin–orbit coupling, with no atom moved.", "The crystal has an inversion, which with time reversal keeps every level twofold, so no band's spins are split.", "Coordinates of k are in the reciprocal axes of the conventional cell.", "The remaining notes are on the crystal's structure and ground state.", "The gap of a halide in r²SCAN+rVV10 is typically 25 to 35% too narrow, by our tests."], "values": {"r²SCAN_gap_without_the_coupling_eV": 3.34, "r²SCAN_gap_with_the_coupling_eV": 3.3, "valence_top_at": "Γ", "conduction_bottom_at": "zone-boundary point k = (0, 1, 0)", "valence_spin_splitting_meV": 0, "valence_spin_splitting_coefficient_α_eV_Å": 0, "conduction_spin_splitting_meV": 0, "conduction_spin_splitting_coefficient_α_eV_Å": 0}, "structure": {"cell": {"a": 4.223, "b": 13.864, "c": 10.828}, "sites": [["Ca", "4a", 0, 0, 0], ["In", "4c", 0, 0.2601, 0.25], ["Br", "4c", 0, 0.9328, 0.25], ["Br", "8f", 0, 0.3626, 0.5469]], "relaxed_in": "r²SCAN+rVV10", "starting_structure": "a calculated one from the Materials Project"}, "ground_state": {"method": "r²SCAN+rVV10", "program": "dft", "energy_above_hull_meV_per_atom": 0, "magnetic_order": "none"}, "notes_on_the_results": {"notes": ["Without the coupling, neither edge is a threefold level that lies clear of the other bands, so no split-off energy is given.", "The remaining notes are on the crystal's structure and ground state.", "An estimate puts this formula's other structure higher. It rests on a stored DFT result in the DFT code's r²SCAN, shifted by a fit to the scale of the DFT code's r²SCAN+rVV10. Only the shift depends on a structure that a learned potential relaxed."]}, "run_times": {"this_property": ["r²SCAN single point, 2 runs (10 atoms): 7 s (48 k-points) and 12 s (144 k-points) on 4 vCPUs (AMD EPYC).", "r²SCAN single point with band energies, 2 runs (10 atoms, 48 k-points): 9 s (bands at 8 k-points) and 15 s (bands at 52 k-points) on 4 vCPUs (AMD EPYC).", "r²SCAN+SOC single point with band energies (10 atoms, 48 k-points, with a search for the band edges over many further k-points): 20 s on 16 vCPUs (AMD EPYC).", "Together these used 8.2 vCPU-minutes."]}}